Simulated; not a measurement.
{"formula": "LaNiAsO", "space_group": "P4/nmm", "property": "band gap", "method": {"name": "HSE06, without phonons or spin–orbit coupling", "program": "dft", "known_error": "In our tests HSE06 closed several narrow gaps, of up to 0.3 eV, and an optical one of 0.75 eV. A zero can also be false where the real crystal has a lower symmetry."}, "notes": ["The calculation keeps the crystal's symmetry, so it could miss a gap that needs orbitals or charges to order, or atoms to pair."], "values": {"band_gap_eV": 0.0}, "measured": ["Measured: band gap 0 eV (a metal, no gap).", "Measured: band gap 0 eV (ZrCuSiAs type, a metal, no gap)."], "structure": {"origin_choice": 2, "cell": {"a": 4.099, "c": 8.294}, "sites": [["La", "2c", 0.25, 0.25, 0.3538], ["Ni", "2a", 0.75, 0.25, 0], ["As", "2c", 0.25, 0.25, 0.8654], ["O", "2b", 0.75, 0.25, 0.5]], "relaxed_in": "r²SCAN", "starting_structure": "a calculated one from the Materials Project"}, "ground_state": {"method": "r²SCAN", "program": "dft", "energy_above_hull_meV_per_atom": 0, "band_gap_eV": 0.0, "magnetic_order": "none"}, "run_times": {"this_property": ["HSE06 single point with band energies (8 atoms, 128 k-points, bands at 3 k-points): 2.1 min on 16 vCPUs (Intel Xeon Platinum 8124M).", "HSE06 single point (8 atoms, 128 k-points): 78 s on 16 vCPUs (Intel Xeon).", "Together these used 54 vCPU-minutes."]}}